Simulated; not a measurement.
{"formula": "BaAg2F6", "space_group": "C2/c", "property": "altermagnetism and spin splitting", "method": {"name": "r²SCAN", "program": "dft", "known_error": "Its classing of a given order agreed with a second analysis for all 137 antiferromagnets in our tests, so it is as sure as the calculated order and structure."}, "notes": ["These values belong to the calculated collinear order, which may well not be the real one, and another order would have others.", "The remaining notes are on the crystal's structure and ground state.", "r²SCAN can choose the wrong magnetic order, or give one to a crystal that really has none."], "caution": "The crystal's structure or ground state is in some doubt; see the notes after the results.", "structure": {"cell": {"a": 13.022, "b": 8.382, "c": 6.137, "beta": 98.61}, "sites": [["Ag", "8f", 0.2295, 0.1507, 0.2666], ["Ba", "4e", 0, 0.7999, 0.25], ["F", "8f", 0.0983, 0.0521, 0.0907], ["F", "8f", 0.148, 0.2557, 0.5079], ["F", "8f", 0.1689, 0.3824, 0.9582]], "relaxed_in": "r²SCAN", "starting_structure": "a calculated one from the Alexandria database"}, "values": {"is_altermagnet": false, "largest_spin_moment_within_a_sphere_μB": 0.53, "best_other_order_less_best_altermagnet_meV_per_magnetic_atom": -11}, "ground_state": {"method": "r²SCAN", "program": "dft", "energy_above_hull_meV_per_atom": 83, "magnetic_order": "antiferromagnetic"}, "notes_on_the_results": {"notes": ["In the calculated order, spins are opposed in all of the Ag–Ag pairs at 3.29 Å and in all at 3.78 Å. The real crystal's pattern can be another.", "It isn't an altermagnet, since an inversion takes one spin's atoms to the other's, which makes the two spins' bands the same at every k-point. Of the orders that were searched, the best altermagnet lies 11 meV per Ag higher. That compares the best order of each sort on the structure and k-points of the search's rougher runs, and so leaves out what each gains by relaxing.", "The remaining notes are on the crystal's structure and ground state.", "Without a U, the gap in r²SCAN of a compound with moments on an open d shell can be several times too narrow."]}}